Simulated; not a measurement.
{"material": "amorphous Si₄₆N₃₁C₂₃ at 2.801 g/cm³", "family": "covalent amorphous films", "design": {"base": "Si", "second": "C", "second_percent": 23, "third": "N", "third_percent": 31, "fourth": null, "fourth_percent": 0, "packing": 99}, "nominal_atomic_percent": {"C": 23.0, "N": 31.0, "Si": 46.0}, "method": "One cell of this glass, which learned potentials quenched from the melt and DFT then relaxed. One cell's values scatter about the glass's. Springs hindered gas molecules from forming while it was hot, and where there is Si they also hinder any O from bonding to C or H. The density is an input. So fast a quench leaves far more dangling bonds than a real film has, and the composition may really crystallise or unmix. VASP then calculated the cells in r²SCAN+rVV10 at one k-point, without spin. A cell counts as relaxed if no force is over 0.15 eV/Å. A learned potential proposes how the ions follow a strain or a field, and directions in which it slides are pinned. That can leave one cell's modulus a fifth too high. The moduli are Voigt's averages, an upper bound. Neighbours are counted within 0.4 Å of the sum of their covalent radii but not across four-membered rings, and their means are over the atoms other than hydrogen. The mean bond length averages each kind of bond's median, and leaves out bonds to hydrogen. The formation energy is from the elements' crystals and molecules, whose runs had their own cutoff and k-meshes, with no correction. The electrons' responses are plain r²SCAN's. The spectrum is of independent electrons on a finer mesh, with the empty bands raised by HSE06's shift. The index is at 633 nm, from ε∞ in a finite field, with that spectrum's dispersion. A defect's absorption can pull a cell's index below √ε∞.", "check_against_measurements": {"summary": "Against measurements on deposited films, at their measured densities, this method's mean error, and its root-mean-square error in a change, were: Young's modulus 15% high and 31% (9 cases, and 4 with no value); index 31% high and 76% (10 cases, and 7 with no value); dielectric constant κ 4% low and 23% (13 cases, and 1 with no value). Over amorphous materials of all sorts, they were 1% high and 2% for 50 bond lengths, and 1% high and 13% for 53 coordination numbers. The index did no better than predicting no change. No formation energy or thermal conductivity was compared.", "properties": {"Young's modulus": {"bar": "missed, with an error in a change of 31%, against a bar of 22% and 143% for predicting no change", "least_change_taken_as_resolved": "37%"}, "dielectric constant κ": {"bar": "missed, with an error in a change of 23%, against a bar of 15% and 40% for predicting no change", "least_change_taken_as_resolved": "27%"}, "mean bond length": {"bar": "missed, with an error in a change of 2.7% among films, against a bar of 2% and 22% for predicting no change", "least_change_taken_as_resolved": "4%"}, "mean coordination number": {"bar": "missed, with an error in a change of 13% (15% among films), against a bar of 10% and 69% for predicting no change", "least_change_taken_as_resolved": "17%"}}, "failed": {"refractive index": "an error in a change of 76%, against a bar of 3.5% and 18% for predicting no change"}}, "atoms_in_the_cell": {"C": 23, "N": 32, "Si": 47}, "density_g_per_cm3": 2.801, "youngs_modulus_gpa": 254.312, "mean_coordination": 3.647, "mean_bond_length_angstrom": 1.851, "formation_energy_ev_per_atom": -0.483, "pressure_gpa": -12.676, "bulk_modulus_gpa": 120.379, "shear_modulus_gpa": 110.773, "failures": [], "structure_from_the_learned_potential": {"cubic_cell_side_angstrom": 10.662, "positions_angstrom": {"C": [[7.097, 3.127, 10.092], [1.201, 1.753, 6.467], [1.874, 8.633, 9.739], [2.788, 0.467, 8.725], [1.447, 8.188, 4.1], [9.224, 2.057, 4.578], [9.828, 4.716, 3.327], [4.054, 2.021, 0.328], [4.463, 0.732, 6.5], [10.62, 6.002, 8.703], [0.996, 1.14, 0.318], [5.161, 5.61, 7.336], [10.155, 2.955, 9.118], [2.326, 3.789, 8.657], [4.415, 1.586, 3.356], [7.343, 6.549, 8.991], [6.897, 5.682, 4.573], [8.558, 1.481, 7.481], [9.481, 6.854, 6.203], [3.542, 7.417, 1.798], [2.346, 6.733, 7.175], [8.181, 4.293, 7.216], [6.417, 5.795, 1.499]], "N": [[4.885, 2.94, 8.356], [10.535, 0.052, 8.515], [1.655, 3.021, 3.898], [8.308, 9.055, 8.197], [2.493, 9.393, 6.57], [10.379, 9.504, 2.227], [0.601, 6.914, 1.301], [9.17, 9.629, 5.169], [6.748, 0.946, 1.489], [2.537, 10.186, 1.668], [4.72, 5.126, 10.305], [3.599, 3.526, 5.775], [6.358, 3.044, 5.901], [9.257, 2.415, 1.465], [8.223, 0.349, 10.253], [6.145, 8.116, 3.198], [8.687, 7.302, 2.654], [4.219, 7.186, 5.1], [9.597, 8.033, 10.535], [5.737, 0.34, 9.459], [7.095, 8.593, 0.457], [6.741, 7.998, 6.245], [4.83, 9.833, 1.203], [4.616, 8.571, 8.237], [0.813, 0.412, 3.703], [4.123, 9.553, 4.152], [6.681, 0.534, 4.324], [0.937, 4.699, 5.979], [1.674, 5.465, 3.045], [7.095, 3.196, 2.983], [0.576, 4.195, 0.498], [4.447, 4.5, 2.874]], "Si": [[8.327, 3.06, 8.646], [5.984, 7.339, 4.772], [6.263, 1.667, 2.977], [3.499, 3.206, 3.861], [4.614, 10.392, 8.319], [2.593, 0.452, 6.904], [10.463, 1.617, 7.781], [8.776, 6.167, 4.14], [10.537, 2.567, 0.289], [7.931, 1.769, 0.531], [2.827, 8.296, 7.958], [3.15, 8.906, 0.667], [0.437, 7.342, 10.042], [8.079, 8.091, 9.718], [2.953, 8.57, 5.056], [8.108, 2.678, 6.159], [3.889, 0.746, 1.616], [6.596, 4.748, 6.295], [4.891, 2.532, 6.668], [4.659, 8.774, 2.684], [2.662, 1.967, 9.883], [0.15, 9.455, 3.967], [0.625, 1.785, 4.662], [0.403, 5.21, 1.855], [4.148, 4.486, 8.769], [1.906, 7.13, 2.712], [6.225, 4.697, 3.056], [0.86, 4.535, 4.241], [6.531, 5.094, 10.382], [1.231, 10.472, 9.545], [8.775, 0.001, 8.673], [0.944, 0.114, 1.926], [0.634, 6.232, 6.88], [4.516, 5.667, 1.397], [5.446, 2.091, 9.79], [0.654, 4.394, 9.363], [8.322, 0.406, 4.777], [6.501, 10.274, 0.316], [8.852, 3.11, 3.029], [5.92, 7.346, 7.771], [3.75, 6.099, 6.316], [7.1, 7.489, 1.89], [8.838, 5.892, 7.831], [2.023, 3.473, 6.718], [9.859, 8.024, 1.587], [8.481, 8.448, 6.452], [4.899, 0.313, 4.722]]}}, "structure_relaxed_by_dft": {"cubic_cell_side_angstrom": 10.662, "positions_angstrom": {"C": [[7.091, 3.129, 10.09], [1.199, 1.754, 6.469], [1.89, 8.621, 9.747], [2.793, 0.46, 8.726], [1.439, 8.189, 4.105], [9.236, 2.061, 4.586], [9.832, 4.721, 3.321], [4.053, 2.048, 0.339], [4.46, 0.722, 6.505], [10.616, 6.021, 8.699], [1.007, 1.146, 0.309], [5.157, 5.6, 7.338], [10.148, 2.959, 9.105], [2.318, 3.787, 8.66], [4.42, 1.586, 3.356], [7.339, 6.541, 8.994], [6.899, 5.674, 4.571], [8.559, 1.469, 7.463], [9.497, 6.844, 6.199], [3.54, 7.424, 1.791], [2.356, 6.726, 7.214], [8.183, 4.296, 7.211], [6.419, 5.793, 1.497]], "N": [[4.864, 2.937, 8.349], [10.54, 0.055, 8.526], [1.653, 3.016, 3.896], [8.321, 9.05, 8.196], [2.491, 9.387, 6.583], [10.384, 9.498, 2.226], [0.6, 6.917, 1.292], [9.188, 9.622, 5.166], [6.752, 0.941, 1.501], [2.544, 10.201, 1.667], [4.713, 5.149, 10.299], [3.605, 3.493, 5.762], [6.361, 3.041, 5.904], [9.256, 2.42, 1.457], [8.201, 0.356, 10.25], [6.136, 8.11, 3.195], [8.687, 7.293, 2.649], [4.222, 7.185, 5.097], [9.593, 8.036, 10.531], [5.729, 0.343, 9.459], [7.092, 8.594, 0.459], [6.752, 7.977, 6.253], [4.829, 9.839, 1.2], [4.626, 8.571, 8.238], [0.795, 0.405, 3.712], [4.106, 9.553, 4.154], [6.688, 0.536, 4.334], [0.954, 4.706, 5.974], [1.676, 5.472, 3.048], [7.1, 3.194, 2.987], [0.555, 4.204, 0.494], [4.452, 4.508, 2.875]], "Si": [[8.314, 3.052, 8.64], [5.989, 7.329, 4.769], [6.264, 1.67, 2.986], [3.499, 3.204, 3.864], [4.619, 10.394, 8.311], [2.581, 0.452, 6.904], [10.467, 1.621, 7.776], [8.777, 6.164, 4.137], [10.535, 2.57, 0.279], [7.919, 1.782, 0.538], [2.831, 8.298, 7.983], [3.148, 8.917, 0.662], [0.441, 7.353, 10.037], [8.074, 8.085, 9.72], [2.946, 8.566, 5.064], [8.113, 2.683, 6.147], [3.899, 0.758, 1.607], [6.592, 4.754, 6.289], [4.891, 2.524, 6.661], [4.646, 8.771, 2.687], [2.664, 1.962, 9.89], [0.127, 9.451, 3.976], [0.617, 1.785, 4.668], [0.4, 5.215, 1.861], [4.134, 4.496, 8.763], [1.907, 7.134, 2.708], [6.23, 4.697, 3.051], [0.863, 4.536, 4.239], [6.524, 5.1, 10.376], [1.244, 10.457, 9.542], [8.784, 10.659, 8.678], [0.943, 0.118, 1.933], [0.644, 6.237, 6.88], [4.514, 5.686, 1.398], [5.436, 2.097, 9.788], [0.65, 4.401, 9.355], [8.333, 0.408, 4.787], [6.502, 10.28, 0.317], [8.861, 3.111, 3.029], [5.925, 7.341, 7.78], [3.757, 6.128, 6.332], [7.095, 7.488, 1.889], [8.847, 5.896, 7.834], [2.032, 3.47, 6.715], [9.851, 8.025, 1.583], [8.493, 8.436, 6.453], [4.891, 0.313, 4.723]]}}, "run_times": ["melt and quenches on learned NEPs in LAMMPS, and an anneal on PET-MAD-S 1.6, 6 runs (98 to 102 atoms): 4,656 to 4,943 s each on 4 vCPUs (AMD EPYC).", "r²SCAN+rVV10 relaxation in VASP, 6 runs (98 to 102 atoms): 278 to 1,289 s each on 16 vCPUs (AMD EPYC, Intel Xeon).", "r²SCAN response to a field in VASP, 4 runs (98 to 102 atoms): 565 to 1,385 s each on 16 vCPUs (AMD EPYC, Intel Xeon).", "r²SCAN+rVV10 force constants in VASP, 4 runs (98 to 102 atoms): 331 to 681 s each on 16 vCPUs (Intel Xeon).", "r²SCAN+rVV10 elastic constants in VASP, 6 runs (98 to 102 atoms): 484 to 839 s each on 16 vCPUs (AMD EPYC, Intel Xeon).", "HSE06 levels in VASP, 4 runs (98 to 102 atoms): 96 to 146 s each on 16 vCPUs (AMD EPYC, Intel Xeon).", "r²SCAN optical spectrum in VASP, 4 runs (98 to 102 atoms): 426 to 528 s each on 16 vCPUs (AMD EPYC)."]}